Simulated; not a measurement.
{"formula": "BaCO3", "space_group": "Pmmn", "property": "electric field gradients and quadrupole couplings", "method": {"name": "r²SCAN", "program": "dft", "known_error": "In our tests on 74 crystals, 83 quadrupole couplings of various elements lay typically 10% from the measured ones, and within 25% four times in five, though small ones can be far off."}, "notes": ["The gradients are for atoms at rest. Vzz is the tensor's principal value of largest size. A coupling is the size of eQVzz/h, for the isotope's tabulated quadrupole moment Q (Stone, IAEA, INDC(NDS)-0833, 2021). A site's number counts its element's sites in the structure's order.", "The remaining notes are on the crystal's structure and ground state.", "The gap in r²SCAN is typically 20 to 30% too narrow, by our tests."], "caution": "Some of these results are doubtful; see the notes after them.", "values": {"sites": {"Ba": {"Vzz_1e21_V_per_m2": 11.1, "asymmetry": 0.55, "isotope": "137Ba", "quadrupole_coupling_size_MHz": 63.3, "highest_NQR_line_MHz": 33.2}, "C": {"Vzz_1e21_V_per_m2": 2.92, "asymmetry": 0.02}, "O1": {"Vzz_1e21_V_per_m2": 11.4, "asymmetry": 0.98, "isotope": "17O", "quadrupole_coupling_size_MHz": 7.03, "highest_NQR_line_MHz": 1.87}, "O2": {"Vzz_1e21_V_per_m2": -12.1, "asymmetry": 0.93, "Vzz_axis": "at 90° to its shortest bond (to C)", "isotope": "17O", "quadrupole_coupling_size_MHz": 7.48, "highest_NQR_line_MHz": 2.0}}}, "measured": ["Measured on BaCO3 (Pnma): field gradient asymmetry 0.33 (for Ba, by nuclear magnetic resonance).", "Measured on BaCO3 (Pnma): quadrupole coupling 17.4 MHz (for Ba, for ¹³⁷Ba, by nuclear magnetic resonance)."], "structure": {"origin_choice": 2, "cell": {"a": 5.188, "b": 5.539, "c": 4.627}, "sites": [["Ba", "2a", 0.25, 0.25, 0.1226], ["C", "2b", 0.25, 0.75, 0.4952], ["O", "2b", 0.25, 0.75, 0.216], ["O", "4e", 0.25, 0.5486, 0.6342]], "relaxed_in": "r²SCAN", "starting_structure": "a calculated one from the Materials Cloud three-dimensional crystals database, as copied in the data set Massive Atomic Diversity"}, "ground_state": {"method": "r²SCAN", "program": "dft", "energy_above_hull_meV_per_atom": 47, "magnetic_order": "none"}, "notes_on_the_results": {"notes": ["By Löwdin's projections, O1's p orbital along the axis of Vzz holds 1.42 electrons, and the two across it 1.71 each on average; O2's p orbital along the axis of Vzz holds 1.80 electrons, and the two across it 1.52 each on average. These counts move charge from anions to cations, so they compare only between sites with like neighbours, and to about 0.03 electron. In our tests such counts followed large changes of a gradient, but not always those of about 10%.", "Where the asymmetry is near 1, Vzz's sign and axis say little.", "The remaining notes are on the crystal's structure and ground state.", "The crystal lies 47 meV per atom above another structure of this formula, a measured one (COD 9013804) in space group Pnma."]}, "run_times": {"this_property": ["r²SCAN single point with electric field gradients (10 atoms, 300 k-points): 9 s on 4 vCPUs (AMD EPYC).", "r²SCAN single point (10 atoms, 300 k-points): 13 s on 4 vCPUs (AMD EPYC).", "Together these used 88 vCPU-seconds."]}}